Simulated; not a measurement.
{"formula": "LaNiAl", "space_group": "Pnma", "property": "electric field gradients and quadrupole couplings", "method": {"name": "r²SCAN", "program": "our DFT code", "known_error": "In our tests on 74 crystals, 83 quadrupole couplings of various elements lay typically 10% from the measured ones, and within 25% four times in five, though small ones can be far off."}, "notes": ["The gradients are for atoms at rest. Vzz is the tensor's principal value of largest size. A coupling is the size of eQVzz/h, for the isotope's tabulated quadrupole moment Q (Stone, IAEA, INDC(NDS)-0833, 2021).", "The gradient at Ni is less sure than the known error says. In our repeats of gradients over 0.3 × 10²¹ V/m² that passed our other checks, our DFT code's and VASP's sizes differed by over a quarter at 17 of 48 sites of Ni and 12 of 44 of Ir, against 4% of all others."], "caution": "Some of these results are doubtful; see the notes after them.", "values": {"sites": {"La": {"Vzz_1e21_V_per_m2": 12.3, "asymmetry": 0.08, "isotope": "139La", "quadrupole_coupling_size_MHz": 61.2, "highest_NQR_line_MHz": 13.1}, "Ni": {"Vzz_1e21_V_per_m2": 7.55, "asymmetry": 0.19, "isotope": "61Ni", "quadrupole_coupling_size_MHz": 29.6, "highest_NQR_line_MHz": 14.9}, "Al": {"Vzz_1e21_V_per_m2": -1.56, "asymmetry": 0.56, "Vzz_axis": "at 27° to its shortest bond (to Ni)", "isotope": "27Al", "quadrupole_coupling_size_MHz": 5.52, "highest_NQR_line_MHz": 1.57}}}, "structure": {"cell": {"a": 7.075, "b": 4.442, "c": 7.604}, "sites": [["La", "4c", 0.0578, 0.25, 0.1618], ["Ni", "4c", 0.2855, 0.25, 0.873], ["Al", "4c", 0.1242, 0.25, 0.5623]], "relaxed_in": "r²SCAN", "starting_structure": "a guess, made by putting other elements into another crystal's structure, and relaxing or resizing it with learned potentials"}, "ground_state": {"method": "r²SCAN", "program": "our DFT code", "energy_above_hull_meV_per_atom": 29, "magnetic_order": "none"}, "notes_on_the_results": {"notes": ["By Löwdin's projections, Al's p orbital along the axis of Vzz holds 0.85 electrons, and the two across it 0.74 each on average. These counts move charge from anions to cations, so they compare only between sites with like neighbours, and to about 0.03 electron. In our tests an imbalance of under 0.2 electron followed the gradient poorly.", "At La and Ni, a coarser mesh of k-points may change the gradient by up to a quarter, or by 0.04 × 10²¹ V/m² where it is small.", "The remaining notes are on the crystal's structure and ground state.", "The crystal lies 29 meV per atom above another structure of this formula, one from OQMD in space group C2/m."]}, "run_times": {"this_property": ["Our DFT code, r²SCAN single point with electric field gradients, 2 runs (12 atoms): 7 s (400 k-points) and 21 s (792 k-points) on 16 vCPUs.", "Our DFT code, r²SCAN single point (12 atoms, 400 k-points): 15 s on 16 vCPUs (AMD EPYC).", "Together these used 11 vCPU-minutes."]}}